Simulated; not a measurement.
{"formula": "Ca3Pt2Sn7", "space_group": "Cmmm", "property": "optical response and colour of a metal", "method": {"name": "r²SCAN", "program": "dft", "known_error": "In our tests on 21 metals, its reflectance near 633 nm missed the measured one by 4 percentage points in the median, but by 19 to 28 in copper, TiN and AuAl₂, and in an earlier test by 38 in VN."}, "notes": ["The spectrum is that of independent particles, without local fields or spin–orbit coupling. The free electrons' damping isn't calculated, but taken as 0.1 eV. The transitions between bands are smeared by 0.1 eV, and their lifetimes, which would smooth peaks and dips, are left out.", "A reflectance is a flat surface's at normal incidence, and the colour is that of its mirror reflection in daylight. They and ε are means over polarisations. The film is free-standing and has that mean ε, and the sunlight is AM1.5G. The sphere is far smaller than the wavelength, and a value for a range is a mean over photon energy. The dip is the lowest clear local minimum from 390 to 750 nm, and its place is only rough.", "The lowest plasmon is taken as the first energy at which ε₁ rises through zero with an ε₂ under 2, or under 5 if that zero is sharp. The strongest peak of energy loss can lie far higher. Over 8 eV ε₁ often grazes zero, so the plasmon can be many eV wide, and another zero could have counted. Its energy hasn't been tested against measurement.", "The remaining notes are on the crystal's structure and ground state.", "r²SCAN puts grey tin, the reference for Sn, about 0.1 eV per atom too far below white tin, the metal (against the real difference in Mehl et al., arXiv:2010.07168). So a metal's formation energy can be about 0.1 eV too high for each Sn atom, as our fit to measured intermetallics also finds, with a wide scatter. That changes its energy above the hull only where elemental Sn is a competing phase."], "values": {"unscreened_plasma_energy_of_free_electrons_eV": 4.49, "least_unscreened_plasma_energy_over_polarisations_eV": 2.82, "polarisation_of_plasmon_and_onset": "along c", "lowest_plasmon_eV": 12.62, "interband_onset_eV": null, "reflectance_percent": {"450 nm": 50, "550 nm": 53, "633 nm": 59, "650 nm": 60}, "permittivity_at_633_nm": {"ε1": -5.9, "ε2": 18}, "dip_in_reflectance": {"wavelength_nm": 460, "reflectance_percent": 49}, "interband_ε2": {"0.5 eV": 68, "0.75 eV": 38, "1 eV": 29, "1.25 eV": 27, "1.5 eV": 26, "2 eV": 17, "3 eV": 16, "5 eV": 5.9}, "plasmonic_quality_−ε1/ε2_at_633_nm": 0.34, "colour_CIELAB": {"L*": 79, "a*": 2, "b*": 4, "C*": 4}, "sunlight_absorbed_by_an_opaque_piece_percent": 38, "daylight_through_a_10_nm_film_percent": 27, "width_of_hyperbolic_range_eV": 0.0, "absorption_of_a_small_sphere_in_water_um2_per_um3": {"400 to 700 nm": 17, "700 to 1350 nm": 5.3}, "mean_interband_ε2_from_800_to_2500_nm": 34}, "structure": {"cell": {"a": 4.651, "b": 28.514, "c": 4.636}, "sites": [["Ca", "2a", 0, 0, 0], ["Ca", "4j", 0, 0.3209, 0.5], ["Pt", "4i", 0, 0.1314, 0], ["Sn", "2c", 0.5, 0, 0.5], ["Sn", "4i", 0, 0.2217, 0], ["Sn", "4i", 0, 0.4155, 0], ["Sn", "4j", 0, 0.0839, 0.5]], "relaxed_in": "r²SCAN", "starting_structure": "a calculated one from the Alexandria database"}, "ground_state": {"method": "r²SCAN", "program": "dft", "energy_above_hull_meV_per_atom": 76, "magnetic_order": "none"}, "notes_on_the_results": {"notes": ["The free electrons' plasma energy is 4.49 eV (5.1 along a, 2.8 along b and 5.2 along c). The plasmon is given for light polarised along c, where the crystal conducts best. That polarisation's ε₁ first rises through zero at 2.58 eV, but with an ε₂ of 11 that is too damped to count as a plasmon. The lowest zero that is sharp, or has little loss, is the plasmon at 12.62 eV.", "For light polarised along c, the ε₂ of the transitions between bands is already over 1 at 0.3 eV, the lowest energy that is looked at, so no onset is given. A clear window, in which it stays under 1 just above the plasmon, is looked for only where the plasmon lies under 5 eV.", "At 633 nm, depending on the polarisation, it reflects 60% along a, 61% along b and 56% along c, a contrast of 5 points.", "The absorption of a small sphere of it in water has no strong, clear peak between 0.5 and 5 eV, but rises to 89 μm² per μm³ by 5 eV. The sphere's plasmon needs ε₁ near −3.5 and a small ε₂.", "From 0.57 eV to 1.38 eV, ε₁ is negative for one polarisation and positive for another, and that is the widest of several such stretches. But to count as hyperbolic it has to be larger in size than ε₂ in both, and no such range is 0.05 eV wide. Within that stretch it comes nearest at 0.88 eV, where ε is −35 + 33i along a, 14 + 44i along b and −39 + 24i along c."]}, "run_times": {"this_property": ["r²SCAN single point with independent-particle optics (12 atoms, 196 k-points, 194 bands, k·p interpolation between the k-points): 3.2 min on 4 vCPUs (AMD EPYC)."]}}